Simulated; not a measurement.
{"formula": "CaMnGe2O7", "space_group": "C2", "property": "band gap", "method": {"name": "HSE06, without phonons or spin–orbit coupling", "program": "dft", "known_error": "In our tests on 44 magnetic insulators of 3d metals, HSE06 missed the measured gap, mostly an edge of absorption, by 0.7 eV on average, and was usually too wide."}, "notes": ["The least direct gap is taken within one spin.", "HSE06's band edges were sought on its k-mesh, at points where the ground state's bands lie at or near their edges, and where its own levels pointed to a narrower gap. So a place that symmetry doesn't fix is usually taken from those bands, and is only rough.", "Excitations within a partly filled d shell can absorb light far below this gap.", "Coordinates of k are in the reciprocal axes of the conventional cell.", "The remaining notes are on the crystal's structure and ground state.", "r²SCAN+U can choose the wrong magnetic order, or give one to a crystal that really has none."], "caution": "The crystal's structure or ground state is in some doubt; see the notes after the results.", "structure": {"cell": {"a": 6.794, "b": 8.246, "c": 4.703, "beta": 99.88}, "sites": [["Ca", "2a", 0, 0, 0], ["Mn", "2a", 0, 0.599, 0], ["Ge", "4c", 0.2238, 0.2663, 0.4265], ["O", "2b", 0, 0.1752, 0.5], ["O", "4c", 0.1113, 0.7757, 0.2464], ["O", "4c", 0.1796, 0.4443, 0.2268], ["O", "4c", 0.2081, 0.6077, 0.786]], "relaxed_in": "r²SCAN+U (U = 1.7 eV on Mn)", "starting_structure": "a calculated one from the Alexandria database"}, "values": {"band_gap_eV": 2.7, "gap_type": "between opposite spins", "valence_top_at": "zone-boundary point k = (0, 0, 0.5)", "conduction_bottom_at": "zone-boundary point k = (0, 1, 0.5)", "least_direct_gap_eV": 2.86, "least_direct_gap_at": "near k = (0.67, 0, −0.33)", "sizes_of_the_largest_moments_within_atomic_spheres_μB": {"Mn": 2.62}}, "ground_state": {"method": "r²SCAN+U", "program": "dft", "energy_above_hull_meV_per_atom": 84, "band_gap_eV": 1.58, "magnetic_order": "ferromagnetic", "kind_of_order_is_decided_in_this_method": false}, "notes_on_the_results": {"notes": ["The valence top is in the minority spin, and the conduction bottom in the other.", "The remaining notes are on the crystal's structure and ground state.", "The magnetic order is undecided, since the lowest states are too close to rank with confidence."]}, "run_times": {"this_property": ["HSE06 single point with band energies (11 atoms, 54 k-points, bands at 6 k-points, spin-polarised): 44 s on 16 vCPUs (Intel Xeon)."]}}